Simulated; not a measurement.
{"material": "Si₀.₃₇₅Ge₀.₆₂₅/Si on Si₀.₅Ge₀.₅(001)", "family": "junctions of silicon, germanium and tin", "design": {"substrate": "Si0.5Ge0.5", "face": "001", "first": "Si0.375Ge0.625", "second": "Si"}, "junction": "Si₀.₃₇₅Ge₀.₆₂₅/Si on Si₀.₅Ge₀.₅(001)", "substrate": "Si0.5Ge0.5", "face": "001", "method": "VASP. Each layer is strained to the substrate's lattice and relaxed in r²SCAN+rVV10. Its band edges are HSE06's, plus the shift that spin–orbit coupling gives the valence edge in r²SCAN. A superlattice of the two, relaxed in r²SCAN, lines them up. An alloy's conduction edge is the centre of its lowest unfolded valley. Its valence edge comes from the centre of its cell's three top levels, split again by the standard three-band formula, with its parents' calculated splitting under this strain and the cell's own strength of spin–orbit coupling.", "check_against_measurements": {"summary": "Against 19 measured junctions on (001), the barrier for holes missed by 0.10 eV on average, which passed narrowly. Most were measured by only one laboratory each, 17 have pure silicon as one side, and only three differ in tin, by up to 10%. The four barriers for electrons all join silicon to alloys with at most 35% germanium, so those in germanium-rich or tin alloys are unchecked, as are junctions of germanium with its tin alloys, the (110) face and the gaps.", "properties": {"barrier for holes": {"bar": "met", "least_change_taken_as_resolved": "0.2 eV"}, "barrier for electrons": {"bar": "missed, with only four measured junctions against the six needed, though those were 0.05 eV off on average", "least_change_taken_as_resolved": "0.2 eV"}}}, "limits": "The atoms are at rest and the interfaces abrupt. Each layer is taken as coherent and uniform, whether or not it could be grown so. This method's gaps are mostly too small, by up to about 0.3 eV in cubic III–V compounds, 0.5 in cubic II–VI ones and 0.9 in ZnO, so it can close a narrow gap that is really open. Against the centre of the top levels in cells of 256 atoms, in r²SCAN without spin–orbit coupling, an alloy's valence edge was mostly within 0.04 eV, but up to 0.12 too low in alloys of very unlike anions, whose highest, partly localised level lay up to 0.18 above it. The small cell also mixes the valleys, so the conduction edge can lie 0.3 eV above the cell's lowest level, and is then uncertain by about 0.1.", "definition": "A barrier is the step in energy that a carrier meets in passing from the first layer into the second, as the mean of the superlattice's two interfaces. For electrons it is the second layer's conduction edge less the first's, and for holes the first layer's valence edge less the second's.", "barriers_eV": {"HSE06": {"electrons": -0.541, "holes": 0.331}, "HSE06 with spin–orbit coupling": {"electrons": -0.541, "holes": 0.398}}, "alignment_as_calculated": "of type II, with electrons in the second layer and holes in the first, whose edges lie 0.39 eV apart", "first_layer": {"material": "Si0.375Ge0.625", "cell": "one special quasirandom structure of 32 atoms", "unstrained_a_by_Vegards_law_A": 5.568, "mean_strain_in_plane_percent": -0.48, "strain_along_growth_axis_percent": 0.1, "mean_tensile_stress_in_plane_GPa": -0.6, "mean_bond_lengths_A": {"Ge–Ge": 2.434, "Si–Ge": 2.393, "Si–Si": 2.361}, "band_gap_eV": {"HSE06": 1.005, "HSE06 with spin–orbit coupling": 0.936}, "HSE06_valleys_above_conduction_edge_eV": {"Δ": [0.0, 0.0, 0.02], "X": [0.12, 0.11, 0.11], "L": [0.3, 0.26, 0.3, 0.31], "Γ": [1.15]}, "splitting_of_top_two_valence_bands_from_its_parents_under_this_strain_eV": 0.042, "small_cells_own_highest_level_above_the_valence_edge_eV": 0.0, "structure_before_relaxing": {"cell_A": [[7.836, 0.0, 0.0], [0.0, 7.836, 0.0], [0.0, 0.0, 11.187]], "symbols": ["Si", "Ge", "Ge", "Ge", "Ge", "Ge", "Si", "Ge", "Si", "Ge", "Si", "Ge", "Ge", "Ge", "Ge", "Ge", "Si", "Si", "Si", "Ge", "Ge", "Ge", "Ge", "Si", "Si", "Ge", "Ge", "Si", "Ge", "Si", "Ge", "Si"], "positions_A": [[0.0, 0.0, 0.699], [1.959, 0.0, 2.098], [1.959, 1.959, 3.496], [0.0, 1.959, 4.894], [0.0, 0.0, 6.293], [1.959, 0.0, 7.691], [1.959, 1.959, 9.089], [0.0, 1.959, 10.488], [0.0, 3.918, 0.699], [1.959, 3.918, 2.098], [1.959, 5.877, 3.496], [0.0, 5.877, 4.894], [0.0, 3.918, 6.293], [1.959, 3.918, 7.691], [1.959, 5.877, 9.089], [0.0, 5.877, 10.488], [3.918, 0.0, 0.699], [5.877, 0.0, 2.098], [5.877, 1.959, 3.496], [3.918, 1.959, 4.894], [3.918, 0.0, 6.293], [5.877, 0.0, 7.691], [5.877, 1.959, 9.089], [3.918, 1.959, 10.488], [3.918, 3.918, 0.699], [5.877, 3.918, 2.098], [5.877, 5.877, 3.496], [3.918, 5.877, 4.894], [3.918, 3.918, 6.293], [5.877, 3.918, 7.691], [5.877, 5.877, 9.089], [3.918, 5.877, 10.488]]}, "structure_after_relaxing": {"cell_A": [[7.836, 0.0, 0.0], [0.0, 7.836, 0.0], [0.0, 0.0, 11.148]], "symbols": ["Si", "Ge", "Ge", "Ge", "Ge", "Ge", "Si", "Ge", "Si", "Ge", "Si", "Ge", "Ge", "Ge", "Ge", "Ge", "Si", "Si", "Si", "Ge", "Ge", "Ge", "Ge", "Si", "Si", "Ge", "Ge", "Si", "Ge", "Si", "Ge", "Si"], "positions_A": [[-0.025, 0.001, 0.723], [1.97, -0.03, 2.063], [1.962, 1.964, 3.459], [-0.035, 1.96, 4.843], [0.005, 0.003, 6.277], [1.972, 0.028, 7.7], [1.99, 1.957, 9.104], [0.023, 1.959, 10.479], [0.003, 3.918, 0.708], [1.97, 3.95, 2.061], [1.988, 5.873, 3.48], [0.024, 5.875, 4.85], [-0.026, 3.915, 6.295], [1.971, 3.892, 7.699], [1.985, 5.881, 9.11], [-0.013, 5.878, 10.502], [3.943, 0.004, 0.677], [5.867, 0.024, 2.057], [5.872, 1.934, 3.431], [3.952, 1.959, 4.842], [3.913, -0.024, 6.24], [5.864, -0.008, 7.676], [5.846, 1.986, 9.075], [3.898, 1.96, 10.478], [3.915, 3.915, 0.662], [5.867, 3.892, 2.056], [5.848, 5.903, 3.454], [3.897, 5.875, 4.847], [3.944, 3.941, 6.258], [5.865, 3.925, 7.676], [5.849, 5.849, 9.081], [3.929, 5.877, 10.5]]}}, "second_layer": {"material": "Si", "cell": "four atoms", "unstrained_a_by_Vegards_law_A": 5.432, "mean_strain_in_plane_percent": 2.01, "strain_along_growth_axis_percent": -1.54, "mean_tensile_stress_in_plane_GPa": 3.5, "mean_bond_lengths_A": {"Si–Si": 2.372}, "band_gap_eV": {"HSE06": 0.794, "HSE06 with spin–orbit coupling": 0.793}, "HSE06_valleys_above_conduction_edge_eV": {"Δ": [0.33, 0.33, -0.0], "X": [0.47, 0.47, 0.18], "L": [1.13, 1.13, 1.13, 1.13], "Γ": [2.26]}, "r2SCAN_splitting_of_top_two_valence_bands_eV": 0.239, "structure_before_relaxing": {"cell_A": [[3.918, 0.0, 0.0], [0.0, 3.918, 0.0], [0.0, 0.0, 5.332]], "symbols": ["Si", "Si", "Si", "Si"], "positions_A": [[0.0, 0.0, 0.666], [1.959, 0.0, 1.999], [1.959, 1.959, 3.332], [0.0, 1.959, 4.665]]}, "structure_after_relaxing": {"cell_A": [[3.918, 0.0, 0.0], [0.0, 3.918, 0.0], [0.0, 0.0, 5.348]], "symbols": ["Si", "Si", "Si", "Si"], "positions_A": [[-0.0, 0.0, 0.669], [1.959, -0.0, 2.006], [1.959, 1.959, 3.343], [0.0, 1.959, 4.68]]}}, "superlattice_before_relaxing": {"cell_A": [[7.836, 0.0, 0.0], [0.0, 7.836, 0.0], [0.0, 0.0, 32.766]], "symbols": ["Si", "Ge", "Ge", "Ge", "Ge", "Ge", "Si", "Ge", "Si", "Ge", "Si", "Ge", "Ge", "Ge", "Ge", "Ge", "Si", "Si", "Si", "Ge", "Ge", "Ge", "Ge", "Si", "Si", "Ge", "Ge", "Si", "Ge", "Si", "Ge", "Si", "Si", "Ge", "Ge", "Ge", "Si", "Ge", "Si", "Ge", "Si", "Si", "Si", "Ge", "Si", "Ge", "Ge", "Si", "Si", "Si", "Si", "Si", "Si", "Si", "Si", "Si", "Si", "Si", "Si", "Si", "Si", "Si", "Si", "Si", "Si", "Si", "Si", "Si", "Si", "Si", "Si", "Si", "Si", "Si", "Si", "Si", "Si", "Si", "Si", "Si", "Si", "Si", "Si", "Si", "Si", "Si", "Si", "Si", "Si", "Si", "Si", "Si", "Si", "Si", "Si", "Si"], "positions_A": [[7.812, 0.001, 0.723], [1.97, 7.806, 2.063], [1.962, 1.964, 3.459], [7.801, 1.96, 4.843], [0.005, 0.003, 6.277], [1.972, 0.028, 7.7], [1.99, 1.957, 9.104], [0.023, 1.959, 10.479], [0.003, 3.918, 0.708], [1.97, 3.95, 2.061], [1.988, 5.873, 3.48], [0.024, 5.875, 4.85], [7.81, 3.915, 6.295], [1.971, 3.892, 7.699], [1.985, 5.881, 9.11], [7.823, 5.878, 10.502], [3.943, 0.004, 0.677], [5.867, 0.024, 2.057], [5.872, 1.934, 3.431], [3.952, 1.959, 4.842], [3.913, 7.812, 6.24], [5.864, 7.828, 7.676], [5.846, 1.986, 9.075], [3.898, 1.96, 10.478], [3.915, 3.915, 0.662], [5.867, 3.892, 2.056], [5.848, 5.903, 3.454], [3.897, 5.875, 4.847], [3.944, 3.941, 6.258], [5.865, 3.925, 7.676], [5.849, 5.849, 9.081], [3.929, 5.877, 10.5], [7.812, 0.001, 11.871], [1.97, 7.806, 13.21], [1.962, 1.964, 14.606], [7.801, 1.96, 15.991], [0.003, 3.918, 11.856], [1.97, 3.95, 13.209], [1.988, 5.873, 14.628], [0.024, 5.875, 15.998], [3.943, 0.004, 11.825], [5.867, 0.024, 13.205], [5.872, 1.934, 14.579], [3.952, 1.959, 15.99], [3.915, 3.915, 11.809], [5.867, 3.892, 13.204], [5.848, 5.903, 14.601], [3.897, 5.875, 15.995], [0.0, 0.0, 17.39], [1.959, 0.0, 18.727], [1.959, 1.959, 20.064], [0.0, 1.959, 21.401], [0.0, 0.0, 22.738], [1.959, 0.0, 24.075], [1.959, 1.959, 25.413], [0.0, 1.959, 26.75], [0.0, 0.0, 28.087], [1.959, 0.0, 29.424], [1.959, 1.959, 30.761], [0.0, 1.959, 32.098], [0.0, 3.918, 17.39], [1.959, 3.918, 18.727], [1.959, 5.877, 20.064], [0.0, 5.877, 21.401], [0.0, 3.918, 22.738], [1.959, 3.918, 24.075], [1.959, 5.877, 25.413], [0.0, 5.877, 26.75], [0.0, 3.918, 28.087], [1.959, 3.918, 29.424], [1.959, 5.877, 30.761], [0.0, 5.877, 32.098], [3.918, 0.0, 17.39], [5.877, 0.0, 18.727], [5.877, 1.959, 20.064], [3.918, 1.959, 21.401], [3.918, 0.0, 22.738], [5.877, 0.0, 24.075], [5.877, 1.959, 25.413], [3.918, 1.959, 26.75], [3.918, 0.0, 28.087], [5.877, 0.0, 29.424], [5.877, 1.959, 30.761], [3.918, 1.959, 32.098], [3.918, 3.918, 17.39], [5.877, 3.918, 18.727], [5.877, 5.877, 20.064], [3.918, 5.877, 21.401], [3.918, 3.918, 22.738], [5.877, 3.918, 24.075], [5.877, 5.877, 25.413], [3.918, 5.877, 26.75], [3.918, 3.918, 28.087], [5.877, 3.918, 29.424], [5.877, 5.877, 30.761], [3.918, 5.877, 32.098]]}, "superlattice_after_relaxing": {"cell_A": [[7.836, 0.0, 0.0], [0.0, 7.836, 0.0], [0.0, 0.0, 32.766]], "symbols": ["Si", "Ge", "Ge", "Ge", "Ge", "Ge", "Si", "Ge", "Si", "Ge", "Si", "Ge", "Ge", "Ge", "Ge", "Ge", "Si", "Si", "Si", "Ge", "Ge", "Ge", "Ge", "Si", "Si", "Ge", "Ge", "Si", "Ge", "Si", "Ge", "Si", "Si", "Ge", "Ge", "Ge", "Si", "Ge", "Si", "Ge", "Si", "Si", "Si", "Ge", "Si", "Ge", "Ge", "Si", "Si", "Si", "Si", "Si", "Si", "Si", "Si", "Si", "Si", "Si", "Si", "Si", "Si", "Si", "Si", "Si", "Si", "Si", "Si", "Si", "Si", "Si", "Si", "Si", "Si", "Si", "Si", "Si", "Si", "Si", "Si", "Si", "Si", "Si", "Si", "Si", "Si", "Si", "Si", "Si", "Si", "Si", "Si", "Si", "Si", "Si", "Si", "Si"], "positions_A": [[7.814, -0.006, 0.686], [1.963, 7.805, 2.048], [1.958, 1.966, 3.442], [7.801, 1.96, 4.835], [0.005, 0.004, 6.273], [1.973, 0.028, 7.699], [1.99, 1.957, 9.106], [0.023, 1.96, 10.484], [-0.0, 3.926, 0.659], [1.963, 3.951, 2.035], [1.985, 5.871, 3.466], [0.025, 5.875, 4.845], [7.809, 3.914, 6.291], [1.972, 3.891, 7.698], [1.985, 5.88, 9.114], [7.822, 5.877, 10.509], [3.942, -0.0, 0.678], [5.876, 0.018, 2.04], [5.877, 1.935, 3.412], [3.952, 1.96, 4.826], [3.912, 7.813, 6.231], [5.863, 7.828, 7.673], [5.846, 1.986, 9.075], [3.898, 1.96, 10.482], [3.92, 3.92, 0.651], [5.875, 3.899, 2.037], [5.852, 5.903, 3.446], [3.896, 5.874, 4.836], [3.944, 3.94, 6.251], [5.863, 3.925, 7.673], [5.848, 5.848, 9.082], [3.93, 5.876, 10.505], [7.81, 0.002, 11.88], [1.971, 7.805, 13.217], [1.965, 1.957, 14.622], [7.804, 1.953, 16.015], [0.003, 3.917, 11.868], [1.972, 3.95, 13.227], [1.991, 5.88, 14.644], [0.021, 5.881, 16.012], [3.944, 0.005, 11.831], [5.865, 0.026, 13.218], [5.87, 1.933, 14.602], [3.949, 1.953, 16.025], [3.915, 3.914, 11.819], [5.865, 3.89, 13.218], [5.844, 5.903, 14.614], [3.9, 5.882, 16.021], [-0.002, -0.002, 17.402], [1.962, 0.001, 18.723], [1.962, 1.961, 20.058], [-0.001, 1.96, 21.393], [0.001, 0.001, 22.735], [1.959, 0.001, 24.075], [1.959, 1.959, 25.413], [0.001, 1.96, 26.751], [0.001, 0.001, 28.087], [1.958, -0.0, 29.426], [1.956, 1.954, 30.769], [0.002, 1.955, 32.113], [-0.007, 3.919, 17.392], [1.962, 3.916, 18.712], [1.958, 5.875, 20.057], [0.002, 5.876, 21.401], [0.0, 3.916, 22.736], [1.959, 3.917, 24.075], [1.959, 5.877, 25.413], [0.0, 5.877, 26.751], [0.002, 3.918, 28.091], [1.958, 3.919, 29.436], [1.958, 5.883, 30.773], [-0.009, 5.883, 32.101], [3.918, -0.025, 17.388], [5.873, -0.01, 18.725], [5.874, 1.959, 20.053], [3.919, 1.96, 21.398], [3.917, 0.0, 22.736], [5.877, -0.0, 24.074], [5.877, 1.959, 25.413], [3.917, 1.96, 26.751], [3.918, 0.001, 28.089], [5.878, 0.003, 29.425], [5.881, 1.959, 30.769], [3.917, 1.955, 32.102], [3.924, 3.942, 17.377], [5.873, 3.928, 18.723], [5.877, 5.876, 20.07], [3.915, 5.876, 21.401], [3.918, 3.917, 22.738], [5.877, 3.918, 24.075], [5.877, 5.877, 25.413], [3.918, 5.877, 26.752], [3.917, 3.917, 28.092], [5.878, 3.916, 29.426], [5.879, 5.878, 30.756], [3.928, 5.883, 32.098]]}, "run_times": ["r²SCAN+rVV10 relaxation of a strained layer in VASP, 2 runs (4 to 32 atoms): 91 to 1,374 s each on 16 vCPUs (AMD EPYC).", "r²SCAN and HSE06 levels of a strained layer in VASP, 2 runs (4 to 32 atoms): 33 to 2,267 s each on 16 vCPUs (AMD EPYC).", "r²SCAN levels of a strained layer, without and with spin–orbit coupling, in VASP, 2 runs (4 to 32 atoms): 32 to 756 s each on 16 vCPUs (AMD EPYC).", "r²SCAN relaxation of the superlattice in VASP (96 atoms): 387 s on 60 vCPUs (AMD EPYC)."]}